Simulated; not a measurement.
{"formula": "ZnAl2O4", "space_group": "Fd-3m", "property": "point defect", "of": {"defect": "Al on Zn's site"}, "method": {"name": "DD-RSH-CAM supercell at one k-point, with the atoms relaxed from where r²SCAN left them after a search in PBEsol, and corrected for its size, with r²SCAN's changes of energy in a larger supercell of 182 atoms", "program": "VASP 6.6.1, with our DFT code for the band gap and the permittivities, and pydefect 0.10.1 for the correction", "known_error": "This sort of defect wasn't checked systematically, but donors' levels deeper than 0.1 eV were 0.4 eV from measured ones on average, and anion vacancies' 0.2 eV; those tests had no larger supercell and no relaxation in the hybrid."}, "notes": ["Charges from +1 to −1 were calculated, in a supercell of 84 atoms whose images lie 9.9 Å apart. There, at one mean-value k-point, away from Γ, VASP relaxed eleven defect structures with PBEsol, and then, with r²SCAN, the best at each charge that the defect held. A relaxation stops, often at its first step in the second functional, once it is predicted to gain under 4 meV more in the first or 8 meV in the second, and that gain is counted. One that runs out of steps may have up to 50 meV left. The size correction (after Kumagai and Oba) uses a static permittivity of 8.6.", "Only the nearest neighbours are listed, so longer bonds may be left out.", "The remaining notes are on the crystal's structure and ground state.", "The gap in r²SCAN is typically 20 to 30% too narrow, by our tests."], "caution": "Some of these results are doubtful; see the notes after them.", "structure": {"origin_choice": 2, "cell": {"a": 8.079}, "sites": [["Zn", "8a", 0.125, 0.125, 0.125], ["Al", "16d", 0.5, 0.5, 0.5], ["O", "32e", 0.2641, 0.2641, 0.2641]], "relaxed_in": "r²SCAN", "starting_structure": "a measured one from the Crystallography Open Database"}, "values": {"host_band_gap_eV": 7.91, "stable_charges": [1, 0], "transition_levels": [{"charges": "+1/0", "above_valence_band_eV": 7.84, "below_conduction_band_eV": 0.07, "kind": "shallow donor"}]}, "ground_state": {"method": "r²SCAN", "program": "our DFT code", "energy_above_hull_meV_per_atom": 0, "magnetic_order": "none"}, "notes_on_the_results": {"notes": ["VASP then relaxed the perfect cell and three of the defect's structures in DD-RSH-CAM, on the same lattice. The perfect cell's atoms moved by up to 0.01 Å, which gained 0.03 eV, and the defect's structures were given the same moves beforehand. The valence-band top is the perfect cell's highest level, moved by r²SCAN's step from its k-point to the true top. The gap of 7.91 eV is DD-RSH-CAM's by our DFT code on r²SCAN's structure, less the 0.02 eV by which relaxing narrowed it at the cell's k-point. DD-RSH-CAM's share of exact exchange falls from 100% at short range to 31% at long range, which is the inverse of the crystal's electronic permittivity, and is half way between at 0.3 Å.", "With r²SCAN, VASP also relaxed the states that are stable or nearly so in a larger supercell, of 182 atoms whose images lie 12.8 Å apart, and corrected them likewise. That changed their energies by −0.03 eV at +1. DD-RSH-CAM wasn't run in that cell, and its energies at those charges are given the same changes.", "As the Fermi level rises through the gap, the defect's charge goes from +1 to 0. (+1/0) is shallow: no deeper state of its electron was found, and a hydrogen-like model with a calculated band mass of 0.37 free-electron masses binds it by roughly 0.069 eV. No negative state was found to be stable in the gap (though the crossing (+1/−1) lies only 0.42 eV inside the conduction band).", "Counting from the valence-band top, the study from r²SCAN's energies, in HSE06's gap of 6.0 eV, has (+1/0) shallow, about 0.069 eV from the conduction-band bottom by a hydrogen-like model.", "At a charge of +1, it has 4 O at 1.80 Å, where Zn had 4 O at 1.95 Å.", "In DD-RSH-CAM some of the charge is in a band at a charge of 0, so that state is left out.", "The defect's own relaxation in DD-RSH-CAM gained 0.01 eV at +1 and 0.03 eV at −1.", "At a charge of −1 the extra electrons spread widely from each of the search's usual starting structures that settled in PBEsol, whose conduction band lies too low. So four distorted starting structures were relaxed again at a k-point where that band lies 0.92 eV higher. The lowest structure that kept those electrons localised was relaxed in r²SCAN at the usual k-point, and kept them there too.", "These further numbers aren't settled. A state at a charge of 0 isn't counted, since some of the charge is in a band. If it is counted, then by DD-RSH-CAM's own states, at +1, 0 and −1, (+1/0) lies 0.03 eV below the conduction-band bottom. The energy of so spread an electron depends on the cell. At its one k-point, the perfect crystal's lowest empty level lies 0.80 eV above the conduction-band bottom, and the electron gains up to 0.59 eV by exchange with itself.", "A shallow level's depth isn't the hybrid's own, since the model takes its mass and permittivity from the study in r²SCAN. In our tests on nine oxides of Zn, Cd or main-group metals, DD-RSH-CAM's gap was always wider than the measured one, by 0.7 eV on average. So this gap may be too wide, and levels may lie nearer one edge or both than is given."]}, "run_times": {"this_property": ["Our DFT code, r²SCAN DFPT permittivity and Born charges with their ground state (14 atoms, 4×4×4 k-mesh, further k-points of its own for the field's response): 9 s on 4 vCPUs (Intel Xeon 6975P-C).", "Our DFT code, RPA@r²SCAN dielectric matrix at one q-point with its ground state (14 atoms, 4 k-points, 1,183 empty bands, 150 eV screening cutoff): 8 s on 16 vCPUs (AMD EPYC).", "Our DFT code, DD-RSH-CAM single point (14 atoms, 4×4×4 k-mesh): 9 s on 16 vCPUs (AMD EPYC).", "Our DFT code, r²SCAN single point (14 atoms, 4×4×4 k-mesh): 7 s on 4 vCPUs (Intel Xeon Platinum 8488C).", "Our DFT code, HSE06 single point (14 atoms, 4×4×4 k-mesh): 12 s on 16 vCPUs (AMD EPYC).", "Our DFT code, r²SCAN single point with band energies (14 atoms, 5×5×5 k-mesh, bands at 4 k-points): 7 s on 4 vCPUs (AMD EPYC).", "Our DFT code, r²SCAN DFPT Γ-point phonons, permittivity and Born charges with their ground state (14 atoms, 4×4×4 k-mesh, further k-points of its own for the field's response): 27 s on 4 vCPUs (Intel Xeon 6975P-C).", "pydefect, finite-size charge corrections, 15 runs: 2 to 4 s each on 4 vCPUs, summing to 35 s.", "Its runs, timed or not, include those on the perfect crystal, and the semilocal search for the defect's structures."]}}